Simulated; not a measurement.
{"formula": "FeCu3Zn4", "space_group": "P4/mmm", "property": "altermagnetism and spin splitting", "method": {"name": "r²SCAN", "program": "dft", "known_error": "Its classing of a given order agreed with a second analysis for all 137 antiferromagnets in our tests, so it is as sure as the calculated order and structure."}, "notes": ["The remaining notes are on the crystal's structure and ground state.", "r²SCAN puts the magnetic metals Cr, Fe and Co too low in energy beside many of their compounds, so one that has been made can seem unstable, most of all where that element is among its competing phases.", "r²SCAN can give a metal moments that are too large, or that the real one lacks, and can choose the wrong order."], "caution": "The crystal's structure or ground state is in some doubt; see the notes after the results.", "structure": {"cell": {"a": 2.638, "c": 14.35}, "sites": [["Fe", "1a", 0, 0, 0], ["Cu", "1b", 0, 0, 0.5], ["Cu", "2g", 0, 0, 0.2529], ["Zn", "2h", 0.5, 0.5, 0.1287], ["Zn", "2h", 0.5, 0.5, 0.3763]], "relaxed_in": "r²SCAN", "starting_structure": "a calculated one from the Alexandria database"}, "values": {"is_altermagnet": false, "largest_spin_moment_within_a_sphere_μB": 2.82}, "ground_state": {"method": "r²SCAN", "program": "dft", "energy_above_hull_meV_per_atom": 31, "magnetic_order": "antiferromagnetic", "kind_of_order_is_decided_in_this_method": false}, "notes_on_the_results": {"notes": ["In the calculated order, spins are parallel out to 14.21 Å, and opposed in all of the Fe–Fe pairs at 14.35 Å and in all at 14.59 Å. The real crystal's pattern can be another.", "It isn't an altermagnet, since a translation takes one spin's atoms to the other's, which makes the two spins' bands the same at every k-point. None of the orders that were searched is one.", "The remaining notes are on the crystal's structure and ground state.", "The magnetic order is undecided, since the lowest states are too close to rank with confidence."]}}